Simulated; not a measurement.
{"formula": "NaH2PO4·H2O", "space_group": "Pna2_1", "property": "band gap", "method": {"name": "HSE06, without phonons or spin–orbit coupling, but for the values that name the coupling", "program": "dft"}, "notes": ["Coordinates of k are in the reciprocal axes of the conventional cell."], "caution": "The crystal's structure or ground state is in some doubt; see the notes after the results.", "values": {"band_gap_eV": 7.15, "gap_type": "direct", "valence_top_at": "Γ", "conduction_bottom_at": "Γ", "least_direct_gap_eV": 7.15, "band_gap_with_spin_orbit_eV": 7.15}, "structure": {"cell": {"a": 7.567, "b": 7.823, "c": 7.344}, "sites": [["Na", "4a", 0.0015, 0.0154, 0], ["H", "4a", 0.0521, 0.3913, 0.0197], ["H", "4a", 0.1929, 0.7323, 0.7712], ["H", "4a", 0.2128, 0.6607, 0.1347], ["H", "4a", 0.2226, 0.4086, 0.2571], ["P", "4a", 0.1251, 0.3765, 0.7354], ["O", "4a", 0.0425, 0.5462, 0.1546], ["O", "4a", 0.076, 0.2984, 0.9281], ["O", "4a", 0.1657, 0.2119, 0.6195], ["O", "4a", 0.163, 0.8534, 0.7687], ["O", "4a", 0.2202, 0.9953, 0.2471]], "relaxed_in": "r²SCAN", "starting_structure": "a calculated one from the Materials Project"}, "ground_state": {"method": "r²SCAN", "program": "dft", "energy_above_hull_meV_per_atom": 1, "band_gap_eV": 5.96, "magnetic_order": "none"}, "notes_on_the_results": {"notes": ["The valence bands are as high at a point near k = (0, 0.25, 0), to within 0.01 eV.", "Spin–orbit coupling doesn't change the gap in r²SCAN on this structure, and so is taken not to change HSE06's.", "The remaining notes are on the crystal's structure and ground state.", "Learned potentials relaxed some other structures of this formula and put them higher, and DFT didn't calculate them, so one may still be lower."], "on_the_method": {"known_error": "In our tests on 19 crystals other than halides to which it gave over 6 eV, HSE06 missed the measured gap, mostly an edge of absorption, by 0.65 eV on average, and was usually too narrow."}}, "run_times": {"this_property": ["HSE06 single point with band energies (44 atoms, 3×3×3 k-mesh, bands at 8 k-points): 70 s on 16 vCPUs (AMD EPYC).", "r²SCAN+SOC single point with band energies (44 atoms, 3×3×3 k-mesh, with a search for the band edges over many further k-points): 2.0 min on 16 vCPUs (AMD EPYC).", "Together these used 50 vCPU-minutes.", "Of these, the runs added for a study of the band edges with spin–orbit coupling (methods run: r²SCAN+SOC) used 32 vCPU-minutes.", "A calculation may also rest on runs that weren't added for it."]}}